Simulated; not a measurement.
{"formula": "Y4MnOSe6", "space_group": "P6_3mc", "property": "band gap and magnetic moments under pressure", "method": {"name": "r²SCAN, from cells of slightly less and more volume with the shape and atoms relaxed, at 0 K", "program": "dft", "known_error": "In our tests of r²SCAN on nine mostly stiff crystals without moments, the gap's dE/d ln V was on average 1.0 eV from the measured one and its dE/dP 7 meV per GPa, though a soft crystal's error per GPa can be many times that, and those tests say nothing of a magnet's slopes."}, "notes": ["The remaining notes are on the crystal's structure and ground state.", "r²SCAN can choose the wrong magnetic order, or give one to a crystal that really has none."], "caution": "Some of these results are doubtful; see the notes after them.", "structure": {"cell": {"a": 9.405, "c": 6.833}, "sites": [["Y", "2b", "1/3", "2/3", 0], ["Y", "6c", 0.2026, 0.7974, 0.4498], ["Mn", "2a", 0, 0, 0.2888], ["O", "2b", "1/3", "2/3", 0.3309], ["Se", "6c", 0.1291, 0.8709, 0.0579], ["Se", "6c", 0.4664, 0.5336, 0.7351]], "relaxed_in": "r²SCAN", "starting_structure": "a guess, made by putting other elements into another crystal's structure, and relaxing or resizing it with learned potentials"}, "values": {"gap_slope_with_pressure_meV_per_GPa": null, "gap_slope_with_log_volume_eV": null, "least_direct_gap_slope_with_log_volume_eV": null, "log_moment_slope_with_log_volume": null, "hydrostatic_bulk_modulus_GPa": null}, "ground_state": {"method": "r²SCAN", "program": "dft", "energy_above_hull_meV_per_atom": 62, "band_gap_eV": 1.97, "magnetic_order": "antiferromagnetic"}, "notes_on_the_results": {"notes": ["Under pressure the structure rearranges, with atoms moving by up to 0.25 Å, so the numbers that follow may be far off, and don't count as results. With 2% less and more volume (steps of 0.02 in ln V), and the shape and atoms relaxed, in the same magnetic order, the pressure changes by +1.58 and −1.32 GPa, which is a bulk modulus of 72.6 GPa. Each 1% of volume changes a by 0.39% and c by 0.23%. The r²SCAN gap changes by −52 meV when squeezed and by −18 meV when stretched. Those make no single slope. The squeezed side alone gives a dE/d ln V of 2.59 eV and the stretched side −0.88, and neither counts as a result. The least direct gap changes by −52 meV when squeezed and by −19 meV when stretched. Those make no single slope. The squeezed side alone gives a dE/d ln V of 2.60 eV and the stretched side −0.95, and neither counts as a result. The integral of the spin density's size, which is 0.40 μB per atom, changes by −0.29% when squeezed and by +0.29% when stretched, so d ln m/d ln V is 0.14.", "Its elastic constants didn't settle whether the structure is mechanically stable, and these results are for it with its symmetry kept.", "The remaining notes are on the crystal's structure and ground state.", "Without a U, the gap in r²SCAN of a compound with moments on an open d shell can be several times too narrow."]}, "run_times": {"this_property": ["r²SCAN relaxation in a fixed cell, 8 runs (48 atoms, 40 k-points, spin-polarised): from 1.9 min (3 steps) to 5.5 min (5 steps) on 16 vCPUs (AMD EPYC), summing to 28 min.", "r²SCAN single point with band energies, 3 runs (48 atoms, 40 k-points, spin-polarised): from 3.0 min (bands at 37 k-points) to 3.1 min (bands at 43 k-points) on 16 vCPUs (AMD EPYC), summing to 9.2 min.", "Together these used 9.9 vCPU-hours."]}}